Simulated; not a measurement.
{"formula": "HfTi3P4", "space_group": "P3m1", "property": "relaxed structure and formation energy", "method": {"name": "r²SCAN", "program": "dft", "known_error": "On compounds other than oxides and halides in our tests, it missed measured formation enthalpies by 0.06 eV per atom and volumes by 1.6% on average. Its competing phases and elements may have used any of our builds. Put on one zero, their energies agreed within 0.13 meV per atom in nine of ten, but about one magnetic run in fifty ended in another state."}, "notes": ["A learned potential took the relaxation's first steps, and DFT finished it. No distortion of lower symmetry was looked for, except any that an order of spins or orbitals brings, so the crystal may be unstable against one.", "The values with spin–orbit coupling rest on a further run, with no atom moved. All the others leave it out.", "The hull is built from a list of measured and predicted phases of these elements, in the same method. Most of those were relaxed by a learned potential and then loosely by DFT, which in a few left the potential's cell as it was.", "In our tests the cohesive energies of 22 transition metals missed by 0.4 eV per atom on average, and a compound carries its elements' errors in proportion.", "The states at the Fermi level are averaged over about 0.1 eV.", "A label such as Ti1 counts that element's sites, in the structure's order.", "The formation energy is relative to hcp Hf, ω-Ti (lower in r²SCAN than its usual form) and black P (measured enthalpies usually start from red P or else from white P, which lies higher).", "Our list of phases has no other structure of this formula, so none was compared."], "values": {"formation_energy_eV_per_atom": -1.338, "energy_above_hull_meV_per_atom": 7, "cohesive_energy_eV_per_atom": 5.58, "band_gap_eV": 0.0, "states_at_fermi_level_per_eV_per_atom": 0.37, "unenhanced_sommerfeld_coefficient_mJ_per_K2_per_mol_of_atoms": 0.87, "density_g_per_cm3": 5.74, "volume_Å3_per_atom": 16.12, "magnetic_order": "none", "formation_energy_with_spin_orbit_eV_per_atom": -1.338, "band_gap_with_spin_orbit_eV": 0.0, "states_at_fermi_level_with_spin_orbit_per_eV_per_atom": 0.37, "dimensions_of_bonding": 3, "is_polar": true, "nearest_neighbours_Å": {"Ti–P": 2.44, "Hf–P": 2.55}, "neighbours": {"Hf": "6 P (3 at 2.55 and 3 at 2.64 Å), 4 Ti (1 at 3.23 and 3 at 3.50 Å) and 6 Hf at 3.55 Å [HfP₆ octahedron, angles 84 to 94°]", "Ti1": "6 P (3 at 2.45 and 3 at 2.57 Å), 1 Hf at 3.23 Å and 3 Ti at 3.37 Å [TiP₆ octahedron]", "Ti2": "6 P (3 at 2.45 and 3 at 2.57 Å) and 4 Ti (1 at 3.10 and 3 at 3.37 Å) [TiP₆ octahedron]", "Ti3": "6 P (3 at 2.44 and 3 at 2.57 Å), 1 Ti at 3.10 Å and 3 Hf at 3.50 Å [TiP₆ octahedron, angles 87 to 93°]", "P1": "6 Ti at 2.57 Å", "P2": "3 Ti at 2.57 Å and 3 Hf at 2.64 Å", "P3": "6 Ti at 2.45 Å", "P4": "3 Ti at 2.44 Å and 3 Hf at 2.55 Å"}, "lowest_mixture_of_other_formulas": [{"formula": "TiP", "space_group": "P6_3/mmc", "share_of_atoms": 0.75, "formation_energy_eV_per_atom": -1.314, "structure_is_from": "the Materials Project"}, {"formula": "HfP", "space_group": "P6_3/mmc", "share_of_atoms": 0.25, "formation_energy_eV_per_atom": -1.437, "structure_is_from": "the Materials Project"}], "energy_above_that_mixture_meV_per_atom": 7}, "structure": {"cell": {"a": 3.546, "c": 11.839}, "sites": [["Hf", "1a", 0, 0, 0], ["Ti", "1a", 0, 0, 0.2725], ["Ti", "1b", "1/3", "2/3", 0.4985], ["Ti", "1b", "1/3", "2/3", 0.7603], ["P", "1a", 0, 0, 0.6292], ["P", "1b", "1/3", "2/3", 0.1413], ["P", "1c", "2/3", "1/3", 0.3854], ["P", "1c", "2/3", "1/3", 0.872]], "relaxed_in": "r²SCAN", "before_relaxation": {"source": "a calculated one from the Open Quantum Materials Database", "space_group": "P3m1", "cell": {"a": 3.542, "c": 11.857}, "sites": [["Hf", "1a", 0, 0, 0], ["Ti", "1a", 0, 0, 0.2728], ["Ti", "1b", "1/3", "2/3", 0.4986], ["Ti", "1b", "1/3", "2/3", 0.7598], ["P", "1a", 0, 0, 0.6292], ["P", "1b", "1/3", "2/3", 0.1423], ["P", "1c", "2/3", "1/3", 0.3859], ["P", "1c", "2/3", "1/3", 0.8713]]}}, "notes_on_the_results": {"notes": ["Through its 6 P, Hf shares a face with 1 Ti, edges with 6 Hf and 3 Ti, and corners with 9 Ti. Through its 6 P, Ti1 shares a face with 1 Hf, edges with 9 Ti, and corners with 6 Hf and 3 Ti (Ti–P–Ti 180°). Through its 6 P, Ti2 shares a face with 1 Ti, edges with 9 Ti, and corners with 9 Ti (Ti–P–Ti 133 to 180°). Through its 6 P, Ti3 shares a face with 1 Ti, edges with 3 Hf and 6 Ti, and corners with 3 Hf and 6 Ti (Ti–P–Ti 133°).", "No lower state came from starting with parallel spins."]}, "run_times": {"relaxation_and_ground_state": ["The learned potential PET-MAD, first guess at the structure, which DFT may not use (8 atoms): 9 s on 4 vCPUs (AMD EPYC).", "r²SCAN single point, 5 runs (8 atoms): from 9 s (300 k-points, light settings) to 18 s (960 k-points) on 4 vCPUs (AMD EPYC), summing to 64 s.", "r²SCAN relaxation (8 atoms, 432 k-points, 5 steps): 13 s on 16 vCPUs (AMD EPYC).", "r²SCAN single point with band energies (8 atoms, 450 k-points, bands at 182 k-points): 10 s on 16 vCPUs (AMD EPYC).", "r²SCAN single point with density of states (8 atoms, 192 k-points, 1,536-point k-mesh for the density of states): 16 s on 4 vCPUs (AMD EPYC).", "r²SCAN+SOC single point with density of states (8 atoms, 192 k-points, 1,536-point k-mesh for the density of states): 25 s on 16 vCPUs (AMD EPYC).", "Together these used 19 vCPU-minutes."]}}